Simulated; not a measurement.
{"film": "amorphous InGaZnO₄ of low density (4.75 g/cm³)", "defect": "an oxygen vacancy", "method": "Plane-wave PAW DFT in VASP 6.6.1, with the potentials In_d, Ga_d_GW, Zn, O and H, at 450 eV, in a periodic amorphous cell of about 72 metal atoms, made self-consistent at the one k-point (¼, ¼, ¼). Each run begins with a rough one in PBEsol, which in a charged cell gives a BRMIX warning, as it starts from neutral atoms. Every run is a single point at a structure that r²SCAN relaxed in our DFT code, in a cell that a learned potential had quenched. A defect's structure is a minimum from a search about one site. It needn't be the lowest there, nor its charge the stable one. The cell has one defect for about 100 O, and a uniform background cancels any charge. Its O are matched to the perfect film's by the least movement, which also names any vacant site, and a distance from the defect is from the nearest of that site and its H. r²SCAN and LAK are meta-GGAs, and HSE06 is a screened hybrid. A shift is a core electron's binding energy, as XPS sees it, less its element's mean in the perfect cell. An initial-state shift has no hole, and is that of the depth of r²SCAN's 1s level, for the metals too. A shift with the hole comes from the cost in total energy of taking an electron from one atom's O 1s, In 3d, Ga 2p or Zn 2p shell and out of the cell, while the valence electrons relax, without spin, and the atoms and the other core electrons are held. That cost less the 1s level's depth is set against its mean over eight O, or two atoms of that metal, drawn at random from the perfect cell, and the difference is added to the initial-state shift. A defect's cell is aligned with the perfect one on the levels of the half of the atoms that lie furthest from the defect. The atoms described are any hydroxyl's O, the nearest metal to any H on metal and, where electrons are trapped, the nearby metal or pair of metals whose spheres gain most s electrons in r²SCAN. Beside an H, those must also match the metals that hold the electrons in our DFT code. If that leaves no O or no metal, the most changed one is added, which is that within 4 Å whose 1s level the defect moves most, up or down. In, Ga and Zn count as bonded to O within 2.65, 2.35 and 2.5 Å, and to H within 2.45, 2.2 and 2.25, and H to O within 1.3.", "film's_making": "The film is modelled by 8 cubic, periodic and stoichiometric cells of 168 atoms, with no surface and no hydrogen of their own. A learned potential cooled each from a melt, at 10 K/ps from 1,900 to 700 K, in a swollen box that it then released, which left it less dense, with wider voids. r²SCAN relaxed the cells to zero pressure, though a cube keeps a shear stress of about 1 GPa, and aged them: it put a vacancy (neutral, and +2) or a proton at each O, or a hydride beside each metal atom, relaxed, undid that and relaxed again, and kept any form that was over 0.04 eV lower with no O–O or metal–metal bond. A wider search can still find lower ones. A sputtered or ALD film isn't made so, and its structure may differ.", "known_errors": "An initial-state shift can have the wrong sign beside a defect: in our first 450 or so defects, r²SCAN's hole added 0.4 to 1.0 eV at a hydroxyl, and took 0.3 to 1.0 eV from a metal with trapped electrons, 0.2 ± 0.1 from a hydride's metal and 0.1 ± 0.2 from an O beside a vacancy. Beside a charged defect that was alone, with no free carriers, the shifts would be roughly 0.2 eV higher for each positive charge and lower for each negative one, which can be 100% of them, and that isn't added. The few drawn atoms leave the zero of the shifts with a hole unsure by about 0.04 eV, or 8% of a shift of 0.5 eV. In five defects' cells, a cutoff of 600 eV or four k-points moved r²SCAN's shifts by at most 0.01 eV, or 2% of their mean size. Between gases, such shifts were within about 5% of those of PySCF with all electrons, though each metal had only two or three gases. No larger cell was tried, and no second code has repeated a film.", "lab_check": "Against hydroxyls' measured O 1s shifts in eight crystalline hydroxides and oxyhydroxides, r²SCAN's were 14% (0.16 eV) off on average, mostly too small, which passes our bar of 25%. LAK's and HSE06's were 12% off. In amorphous InGaZnO₄, ZnGa₂O₄ and ZnAl₂O₄, seven separations of O 1s from a metal's line, less the same in that metal's own oxide, were 92% (0.23 eV) off in r²SCAN, which misses that bar, though the sources themselves scatter by 0.1 to 0.3 eV. The shifts of metal–metal bonds in GaSe and InSe had the right sign and were 33% too small, but are too few for a test. No shift at a vacancy or a hydride was checked.", "series": "XPS shifts: oxygen vacancies in amorphous InGaZnO₄ of low density (4.75 g/cm³)", "cell": {"name": "cell 6, site 84", "atoms_with_no_defect": "In24 Ga24 Zn24 O96", "side_Å": 13.84, "film's_density_g/cm³": 4.75}, "charge": "+2", "metals_about_the_vacant_site_in_the_perfect_film": "Ga2Zn", "atoms_within_4_Å_of_the_defect_or_described_below,_by_their_numbers_in_this_cell,_xyz_in_Å": "the vacant site: 0.00 0.00 0.00; Ga 28: 0.46 -1.61 1.87; O 142: 0.26 1.87 1.69; O 97: 1.77 -2.07 0.61; O 94: -0.58 2.56 -1.18; O 158: -1.03 -0.75 2.59; Ga 26: -0.98 2.70 0.60; Zn 55: 1.18 2.13 -1.75; O 115: 1.63 -0.59 2.93; O 83: -2.64 2.02 1.03; Ga 42: 1.94 2.63 1.42; O 118: 2.34 2.74 -0.35; O 166: -0.28 -3.28 1.50; O 79: 2.25 1.10 -2.81; In 14: 0.22 0.79 3.70", "about_this_form": ["A wider search in r²SCAN has since found a lower form at this site and charge."], "atoms": [{"line": "O 1s of atom 94", "is": "the most changed O within 4 Å", "neighbours_(and_how_many_O_each_metal_has)": "Ga at 1.83 Å (4 O), Zn at 1.90 Å (3 O), In at 2.10 Å (5 O)", "from_the_defect_Å": 2.88, "in_the_perfect_film": "Ga at 1.85 Å (4 O), Zn at 1.99 Å (4 O), In at 2.04 Å (5 O)", "moved_from_there_Å": 0.21, "initial-state_shift_in_r²SCAN_eV": 0.58, "of_which_the_change_from_the_perfect_film_eV": 1.02, "shift_with_the_hole_eV": {"r²SCAN": 0.71, "LAK": 0.72, "HSE06": 0.74}}, {"line": "Ga 2p of atom 28", "is": "the most changed metal within 4 Å", "neighbours": "O at 1.86, 1.87, 1.88 and 1.88 Å; nearest metal Ga at 2.68 Å", "from_the_defect_Å": 2.51, "in_the_perfect_film": "O at 1.85, 1.94, 1.96, 1.96 and 2.02 Å; nearest metal Ga at 2.77 Å", "moved_from_there_Å": 0.68, "initial-state_shift_in_r²SCAN_eV": 0.71, "of_which_the_change_from_the_perfect_film_eV": 1.04, "shift_with_the_hole_eV": {"r²SCAN": 0.77, "LAK": 0.75, "HSE06": 0.85}}], "other_atoms_within_4_Å": {"columns": "the atom (and its neighbours), its distance from the defect in Å, its initial-state shift in r²SCAN, and the change in that from the perfect film, in eV", "rows": ["O 142 (InGa2) 2.53 0.35 0.60", "O 97 (Ga3) 2.79 0.20 0.76", "O 158 (InGa2, was InGa2Zn) 2.89 0.52 0.58", "Ga 26 (4 O) 2.93 0.65 0.99", "Zn 55 (3 O, was 4 O) 3.00 0.20 0.93", "O 115 (InGa2) 3.40 0.53 0.64", "O 83 (InGaZn2) 3.48 0.63 0.15", "Ga 42 (4 O) 3.56 -0.21 0.27", "O 118 (GaZn2) 3.62 -0.37 0.42", "O 166 (Ga2Zn) 3.62 0.03 0.36", "O 79 (InZn2) 3.76 -0.59 0.28", "In 14 (6 O) 3.79 0.16 0.43"]}, "initial-state_shifts_in_r²SCAN_of_the_cell's_95_O": {"mean_change_from_the_perfect_film_of_the_9_within_4_Å_eV": 0.54, "greatest_eV": {"here": 1.17, "at_the_same_sites_in_the_perfect_film": 1.05}, "number_over_+0.8_eV": {"here": 5, "at_the_same_sites_in_the_perfect_film": 2}}, "rough_addition_to_the_shifts_beside_the_defect_if_it_were_alone,_with_no_background_or_free_carriers,_as_a_point_charge_in_the_film's_calculated_static_permittivity_eV": 0.6, "mean_seconds_for_one_hole_on_16_vCPUs,_with_the_last_two_starting_from_r²SCAN's_orbitals": {"the start in PBEsol": 303, "r²SCAN": 557, "LAK": 560, "HSE06": 2880}, "run_times": ["r²SCAN ground state, with core levels and field gradients, in VASP, 2 runs (167 to 168 atoms): 738 to 1,453 s each on 16 vCPUs (AMD EPYC, Intel Xeon).", "single points with a core hole in r²SCAN, then LAK, then HSE06, in VASP, 2 runs (167 atoms): 4,054 to 4,549 s each on 16 vCPUs (AMD EPYC, Intel Xeon).", "LAK ground state, with core levels and field gradients, in VASP (167 atoms): 1,194 s on 16 vCPUs (AMD EPYC).", "HSE06 ground state, with core levels and field gradients, in VASP (167 atoms): 2,585 s on 16 vCPUs (Intel Xeon)."]}